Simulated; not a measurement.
{"formula": "YBO3", "space_group": "Cmcm", "property": "refractive index and optical absorption", "method": {"name": "r²SCAN by independent particles, moved to HSE06's gap, without excitons, local fields, phonons or spin–orbit coupling", "program": "dft", "known_error": "In our tests on 54 crystals with direct gaps over 1.2 eV, it missed the refractive index measured below the gap by 3% on average, while Abbe numbers were about a quarter too high, and absorption near the edge was often only half the measured."}, "notes": ["The onsets share the error of HSE06's gap. In our tests on 19 crystals other than halides to which it gave over 6 eV, HSE06 missed the measured gap, mostly an edge of absorption, by 0.65 eV on average, and was usually too narrow.", "Coordinates of k are in the reciprocal axes of the conventional cell.", "The remaining notes are on the crystal's structure and ground state.", "A crystal with this formula and space group has been made, but this one began from another, predicted structure, and needn't have the same arrangement of atoms.", "The gap in r²SCAN is typically 20 to 30% too narrow, by our tests."], "caution": "The crystal's structure or ground state is in some doubt; see the notes after the results.", "structure": {"cell": {"a": 3.564, "b": 8.359, "c": 8.218}, "sites": [["Y", "4a", 0, 0, 0], ["B", "4c", 0, 0.2808, 0.25], ["O", "4c", 0, 0.1178, 0.25], ["O", "8f", 0, 0.3621, 0.1034]], "relaxed_in": "r²SCAN", "starting_structure": "a calculated one from the Materials Project"}, "values": {"refractive_index_at_long_wavelengths": 1.73, "electronic_permittivity": 2.99, "refractive_index_at_589_nm": 1.75, "refractive_index_at_589_nm_by_polarisation": {"along a": 1.72, "along b": 1.75, "along c": 1.78}, "birefringence_at_long_wavelengths": 0.051, "birefringence_at_589_nm": 0.053, "abbe_number": 59, "onset_of_direct_absorption_at_1_per_μm_eV": 6.36, "onset_above_band_gap_eV": 0.35, "onset_of_direct_absorption_at_10_per_μm_eV": 7.69, "direct_absorption_at_589_nm_per_μm": 0, "efficiency_of_an_ideal_solar_cell_0.5_μm_thick_by_direct_absorption_percent": 0.0}, "ground_state": {"method": "r²SCAN", "program": "dft", "energy_above_hull_meV_per_atom": 64, "magnetic_order": "none"}, "notes_on_the_results": {"notes": ["Every transition is moved up by 1.21 eV, which makes the least direct gap 6.11 eV, as in HSE06. The band gap in HSE06 is 6.01 eV, and without phonons nothing is absorbed between the two.", "The transition across r²SCAN's least direct gap, at the zone-boundary point k = (0, 1, 0), is forbidden or nearly so: its Kane energy 2|p|²/m is under 0.01 eV. The first transition at that point whose mean Kane energy is 1 eV or more lies 2.16 eV higher.", "Some polarisation reaches 1 per μm at 6.23 eV, and at 6.89 eV all of them do, a spread of 0.66 eV. By axis, it is first reached at 6.89 eV along a, 6.71 eV along b and 6.23 eV along c.", "Up to 13 eV, the mean ε₂, smoothed by 0.1 eV, has peaks of 4.3 at 8.6 eV, 3.8 at 9.3 eV, 3.4 at 11.2 eV and 4.2 at 12.3 eV.", "The remaining notes are on the crystal's structure and ground state.", "The crystal lies 64 meV per atom above another structure of this formula, one from the Materials Project in space group Cmcm too but with its atoms arranged differently."]}, "run_times": {"this_property": ["HSE06 single point with band energies (10 atoms, 81 k-points, bands at 6 k-points): 16 s on 16 vCPUs (Intel Xeon).", "r²SCAN single point with independent-particle optics (10 atoms, 144 k-points, 71 bands, k·p interpolation between the k-points): 51 s on 4 vCPUs (Intel Xeon).", "r²SCAN single point with independent-particle optics (10 atoms, 144 k-points, 1 k-point for the optics, 29 empty bands): 12 s on 4 vCPUs (Intel Xeon).", "Together these used 8.5 vCPU-minutes."]}}